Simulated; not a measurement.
{"formula": "AsTe5", "space_group": "Cmmm", "property": "electric field gradients and quadrupole couplings", "method": {"name": "r²SCAN+rVV10", "program": "dft", "known_error": "In our tests on 74 crystals, 83 quadrupole couplings of various elements lay typically 10% from the measured ones, and within 25% four times in five, though small ones can be far off."}, "notes": ["The gradients are for atoms at rest. Vzz is the tensor's principal value of largest size. A coupling is the size of eQVzz/h, for the isotope's tabulated quadrupole moment Q (Stone, IAEA, INDC(NDS)-0833, 2021). A site's number counts its element's sites in the structure's order.", "Spin–orbit coupling is left out, which can move the gradients at and beside Te. In our tests it moved some heavy elements' by next to nothing, and Bi's in Bi₂Se₃ by over half."], "caution": "Some of these results are doubtful; see the notes after them.", "values": {"sites": {"As": {"Vzz_1e21_V_per_m2": -6.23, "asymmetry": 0.17, "Vzz_axis": "along c (towards a neighbouring Te)", "isotope": "75As", "quadrupole_coupling_size_MHz": 46.8, "highest_NQR_line_MHz": 23.5}, "Te1": {"Vzz_1e21_V_per_m2": -16.3, "asymmetry": 0.03}, "Te2": {"Vzz_1e21_V_per_m2": 35.0, "asymmetry": 0.1}, "Te3": {"Vzz_1e21_V_per_m2": -10.4, "asymmetry": 0.69}}}, "structure": {"cell": {"a": 4.155, "b": 14.37, "c": 6.055}, "sites": [["As", "2a", 0, 0, 0], ["Te", "2d", 0, 0, 0.5], ["Te", "4i", 0, 0.3564, 0], ["Te", "4j", 0, 0.3315, 0.5]], "relaxed_in": "r²SCAN+rVV10", "starting_structure": "a calculated one from the Alexandria database"}, "ground_state": {"method": "r²SCAN+rVV10", "program": "dft", "energy_above_hull_meV_per_atom": 84, "magnetic_order": "none"}, "notes_on_the_results": {"notes": ["By Löwdin's projections, As's p orbital along the axis of Vzz holds 1.08 electrons, and the two across it 1.00 each on average. These counts move charge from anions to cations, so they compare only between sites with like neighbours, and to about 0.03 electron. In our tests an imbalance of under 0.2 electron followed the gradient poorly.", "At Te1, Te2 and Te3, a coarser mesh of k-points may change the gradient by up to a quarter, or by 0.04 × 10²¹ V/m² where it is small."]}, "run_times": {"this_property": ["r²SCAN+rVV10 single point with electric field gradients, 2 runs (6 atoms): 9 s (1,050 k-points) and 44 s (2,240 k-points) on 16 vCPUs.", "r²SCAN+rVV10 single point (6 atoms, 480 k-points): 27 s on 4 vCPUs (AMD EPYC).", "Together these used 16 vCPU-minutes."]}}